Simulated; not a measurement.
{"formula": "ZnS", "space_group": "R3m", "property": "relaxed structure and formation energy", "method": {"name": "r²SCAN", "program": "dft", "known_error": "On compounds other than oxides and halides in our tests, it missed measured formation enthalpies by 0.06 eV per atom and volumes by 1.6% on average. Its competing phases and elements may have used any of our builds. Put on one zero, their energies agreed within 0.13 meV per atom in nine of ten, but about one magnetic run in fifty ended in another state."}, "notes": ["A learned potential took the relaxation's first steps, and DFT finished it. No distortion of lower symmetry was looked for, except any that an order of spins or orbitals brings, so the crystal may be unstable against one.", "The hull is built from a list of measured and predicted phases of these elements, in the same method. Most of those were relaxed by a learned potential and then loosely by DFT, which in a few left the potential's cell as it was.", "A label such as Zn1 counts that element's sites, in the structure's order.", "A crystal with this formula and space group has been made, but this one began from another, predicted structure, and needn't have the same arrangement of atoms.", "The formation energy is relative to hcp Zn and orthorhombic S₈.", "The gap in r²SCAN is typically 20 to 30% too narrow, by our tests."], "structure": {"cell": {"a": 3.808, "c": 28.07}, "sites": [["Zn", "3a", 0, 0, 0], ["Zn", "3a", 0, 0, 0.2223], ["Zn", "3a", 0, 0, 0.4446], ["S", "3a", 0, 0, 0.0833], ["S", "3a", 0, 0, 0.3054], ["S", "3a", 0, 0, 0.5278]], "relaxed_in": "r²SCAN", "before_relaxation": {"source": "a calculated one from the Materials Project", "space_group": "R3m", "cell": {"a": 3.806, "c": 28.056}, "sites": [["Zn", "3a", 0, 0, 0], ["Zn", "3a", 0, 0, 0.2223], ["Zn", "3a", 0, 0, 0.4446], ["S", "3a", 0, 0, 0.0833], ["S", "3a", 0, 0, 0.3054], ["S", "3a", 0, 0, 0.5279]]}}, "values": {"formation_energy_eV_per_atom": -0.98, "energy_above_hull_meV_per_atom": 0, "cohesive_energy_eV_per_atom": 3.19, "band_gap_eV": 2.75, "gap_is_direct": true, "least_direct_gap_eV": 2.75, "density_g_per_cm3": 4.13, "volume_Å3_per_atom": 19.58, "magnetic_order": "none", "dimensions_of_bonding": 3, "is_polar": true, "nearest_neighbours_Å": {"Zn–S": 2.33}, "neighbours": {"Zn1": "4 S (3 at 2.33 and 1 at 2.34 Å) [ZnS₄ tetrahedron]", "Zn2": "4 S at 2.33 Å [ZnS₄ tetrahedron]", "Zn3": "4 S (3 at 2.33 and 1 at 2.34 Å) [ZnS₄ tetrahedron]", "S1": "4 Zn (3 at 2.33 and 1 at 2.34 Å)", "S2": "4 Zn at 2.33 Å", "S3": "4 Zn (3 at 2.33 and 1 at 2.34 Å)"}, "shortest_distances_of_other_pairs_Å": {"Zn–Zn": 3.81}, "lowest_mixture_of_other_formulas": [{"formula": "ZnS2", "space_group": "Pa-3", "share_of_atoms": 0.75, "formation_energy_eV_per_atom": -0.51, "structure_is_from": "the Materials Project"}, {"formula": "Zn", "share_of_atoms": 0.25}], "energy_above_that_mixture_meV_per_atom": -598}, "measured": ["Measured on ZnS (phase not stated): band gap 3.6 eV (bulk).", "Measured on ZnS (zinc blende, F-43m): band gap 3.68 eV (direct, bulk).", "Measured on ZnS (β (cubic)): band gap 3.6 eV (direct).", "Measured on ZnS (β, F-43m): band gap 3.54 eV (300 K).", "Measured on ZnS (zinc blende, F-43m): band gap 3.7 eV.", "Measured on ZnS (phase not stated): cohesive energy 602 kJ/mol (heats of formation).", "Measured on ZnS (zinc blende, F-43m): cohesive energy 609 kJ/mol, or 3.16 eV per atom.", "Measured on ZnS (phase not stated): cohesive energy 615.51 kJ/mol, or 3.1897 eV per atom (standard enthalpy of atomisation at 298 K).", "Measured: density 4.13 g/cm³ (matraite (3R), calculated from cell for pure ZnS, X-ray).", "Measured on ZnS (F-43m): formation enthalpy -206.1 kJ/mol.", "Measured on ZnS (sphalerite, F-43m): formation enthalpy -205.98 kJ/mol (298.15 K).", "Measured on ZnS (16-layer polytype, P63mc): volume 19.78 Å³/atom (diffraction).", "Measured on ZnS (P63mc): volume 19.81 Å³/atom (diffraction)."], "notes_on_the_results": {"notes": ["Through its 4 S, each Zn shares corners with 12 Zn (Zn–S–Zn 109 to 110°).", "Another structure of this formula, a measured one (COD 9000107) in space group F-43m, lies 2 meV per atom below the crystal, which counts as a tie, and has nearly the same volume.", "No moments survive from a start with parallel spins.", "The band gap is direct, at Γ."]}, "run_times": {"relaxation_and_ground_state": ["The learned potential PET-MAD, first guess at the structure, which DFT may not use (6 atoms): 11 s on 4 vCPUs (Intel Xeon).", "r²SCAN single point, 2 runs (6 atoms): 6 s (432 k-points) and 10 s (100 k-points, spin-polarised) on 4 vCPUs (Intel Xeon).", "r²SCAN relaxation (6 atoms, 100 k-points, 4 steps): 4 s on 4 vCPUs (Intel Xeon).", "r²SCAN single point with band energies, 2 runs (6 atoms, 100 k-points): 5 s (bands at 3 k-points) and 6 s (bands at 80 k-points) on 4 vCPUs (Intel Xeon).", "Together these used 2.8 vCPU-minutes."]}}